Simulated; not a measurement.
{"formula": "LiGaO2", "space_group": "Pna2_1", "property": "elastic stiffness", "method": {"name": "r²SCAN, from the stresses under strains of about 1% with the atoms relaxed, at 0 K", "program": "our DFT code", "known_error": "In our tests of r²SCAN on semiconductors and insulators without moments, the bulk modulus was typically 6% from the measured one (167 crystals), and the shear modulus 4%, mostly too high (57)."}, "notes": ["The constants are the independent ones, in Voigt's notation, with x along a and y in the plane of a and b.", "The first three moduli are a polycrystal's, as Hill's means of Reuss's and Voigt's bounds, and they give the sound speeds and the Debye temperature. The hydrostatic bulk modulus is a single crystal's, in the limit of zero pressure. The minimum conductivity is Cahill's estimate of what vibrations alone would carry in the same solid fully disordered, at high temperature, and isn't the crystal's.", "An elastically stable crystal can still have unstable vibrations.", "The remaining notes are on the crystal's structure and ground state.", "The gap in r²SCAN is typically 20 to 30% too narrow, by our tests."], "caution": "The crystal's structure or ground state is in some doubt; see the notes after the results.", "structure": {"cell": {"a": 5.395, "b": 6.351, "c": 5.008}, "sites": [["Li", "4a", 0.0821, 0.1244, 0], ["Ga", "4a", 0.0827, 0.6261, -0.0043], ["O", "4a", 0.0699, 0.6133, 0.6259], ["O", "4a", 0.0912, 0.1375, 0.6052]], "relaxed_in": "r²SCAN", "starting_structure": "a measured one from the Crystallography Open Database"}, "values": {"bulk_modulus_GPa": 95.2, "shear_modulus_GPa": 50.5, "young_modulus_GPa": 129, "poisson_ratio": 0.27, "elastically_stable": true, "elastic_constants_GPa": {"C11": 181, "C12": 72.8, "C13": 56.2, "C22": 148, "C23": 55.1, "C33": 163, "C44": 53.0, "C55": 44.6, "C66": 53.9}, "density_g_per_cm3": 4.21, "hydrostatic_bulk_modulus_GPa": 94.7, "bulk_modulus_bounds_GPa": [94.7, 95.6], "shear_modulus_bounds_GPa": [50.2, 50.8], "universal_anisotropy_index": 0.08, "bulk_over_shear_modulus": 1.88, "young_moduli_along_x_y_z_GPa": [139, 112, 137], "linear_compressibilities_along_x_y_z_per_TPa": [2.73, 3.98, 3.85], "longitudinal_sound_speed_km_per_s": 6.22, "transverse_sound_speed_km_per_s": 3.46, "mean_sound_speed_km_per_s": 3.86, "debye_temperature_K": 521, "minimum_lattice_thermal_conductivity_W_per_m_K": 1.5}, "measured": ["Measured: density 4.187 g/cm³ (orthorhombic, point group mm2, single crystal).", "Measured: density 4.175 g/cm³ (orthorhombic).", "Measured: density 4.19 g/cm³ (orthorhombic, class 2mm).", "Measured: transverse speed of sound 3.5 km/s (orthorhombic, class 2mm, piezoelectrically stiffened shear mode v4D).", "Measured: transverse speed of sound 3500 m/s (orthorhombic, class 2mm, piezoelectrically stiffened shear mode v4D)."], "ground_state": {"method": "r²SCAN", "program": "our DFT code", "energy_above_hull_meV_per_atom": 0, "magnetic_order": "none"}, "notes_on_the_results": {"notes": ["The remaining notes are on the crystal's structure and ground state.", "Only estimates put some other structures of this formula higher, so one may still be lower. They rest partly on a stored DFT result in ABINIT's r²SCAN, shifted by a fit to the scale of our DFT code's r²SCAN, and partly on a structure that a learned potential relaxed, and DFT didn't."]}, "run_times": {"this_property": ["Our DFT code, r²SCAN relaxation in a fixed cell for the elastic constants, 5 runs (16 atoms, 120 k-points): from 29 s (5 steps) to 63 s (2 steps) on 4 vCPUs, summing to 3.9 min.", "Our DFT code, r²SCAN relaxation in a fixed cell for the elastic constants, 2 runs (16 atoms, 120 k-points): 11 s (4 steps) and 11 s (5 steps) on 16 vCPUs (AMD EPYC).", "Together these used 21 vCPU-minutes."]}}